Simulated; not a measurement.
{"formula": "Li5AmO5", "space_group": "C2/m", "property": "orbital make-up of the electronic states", "method": {"name": "r²SCAN, with Löwdin's projections of the states", "program": "our DFT code", "known_error": "In our tests on 61 crystals, our DFT code and VASP agreed within 0.05 eV on a centre and 1 point on a share nine times in ten, but another choice of orbitals often changes a share by 10 to 60% of itself, and typically moves a centre by 0.1 eV, or by 0.3 for an early metal's d and 0.7 for a metal's p."}, "notes": ["Our DFT code projects the states on free atoms' orbitals, made orthogonal by Löwdin's method, and our own script averages over energy, so counts and shares are approximate.", "A shell's centre is the mean energy of the middle 80% of its filled states, over all its element's atoms, and its marks are the means around their 10% and 90% points. Its count includes its share of the bonds, so a formally empty shell has one too.", "What a shell has below the lowest energy that is counted, as in the 2s bands of N, O and F, is left out, so its count can be short.", "Energies are from the valence-band top, and states are counted down to −12 eV. A shell may have gaps between its marks, so its centre is a mean and needn't be a level. Weight in a distant band can pull a mark far out, and the centre too.", "In reality the 5f states of Am are much changed by spin–orbit coupling and by correlation, which are left out, so their figures are only a rough guide.", "The shares of the highest filled and the lowest empty state are means over any states that are degenerate with them. Those within 0.3 eV can differ, since a flatter band nearby can outweigh that state.", "The rest of the states lies in shells that aren't named, such as most elements' outer s, or in no orbital, as between the atoms. Most metals' empty p shells aren't projected on, so their neighbours' counts and shares take in part of that weight.", "The d shell of Am is wide enough to take in part of the neighbours' states, so its weight in the filled states can be too high.", "The remaining notes are on the crystal's structure and ground state.", "Nearly all the compounds of Am from which the hull is built are copies of like elements' compounds, so a missing competing phase is likelier than usual.", "A partly filled 5f shell has several states in r²SCAN, and a calculation can end in one that is up to 0.1 eV per atom above the lowest, with another gap and another ranking of the magnetic orders. In our tests against measurement, r²SCAN bound trivalent americium too weakly, by about 0.8 eV for each Am atom, and tetravalent by 0.4. So it can make americium divalent where it really isn't.", "r²SCAN puts the filled 5f levels of americium too high and the empty ones too low, so the real gap may be much wider than r²SCAN's, as it was by 1.5 to 2 eV in our tests of three dioxides.", "r²SCAN can choose the wrong magnetic order, or give one to a crystal that really has none."], "caution": "The crystal's structure or ground state is in some doubt; see the notes after the results.", "structure": {"cell": {"a": 9.91, "b": 4.271, "c": 5.983, "beta": 110.55}, "sites": [["Li", "2a", 0, 0, 0], ["Li", "4i", 0.2871, 0, 0.1593], ["Li", "4i", 0.3119, 0, 0.6385], ["Am", "2c", 0, 0, 0.5], ["O", "2d", 0, 0.5, 0.5], ["O", "4i", 0.1491, 0, 0.3193], ["O", "4i", 0.1689, 0, 0.8247]], "relaxed_in": "r²SCAN", "starting_structure": "a guess, made by putting other elements into another crystal's structure, with its cell estimated from like compounds, by learned potentials and a fit to DFT's volumes"}, "values": {"filled_shells": {"Am 6d": {"electrons_per_atom": 1.7, "centre_eV": -3.83, "lower_mark_eV": -4.4, "upper_mark_eV": -2.6}, "Am 5f": {"electrons_per_atom": 5.9, "centre_eV": -1.33, "lower_mark_eV": -3.2, "upper_mark_eV": -0.2}, "O 2p": {"electrons_per_atom": 5.0, "centre_eV": -2.65, "lower_mark_eV": -4.0, "upper_mark_eV": -1.2}}, "shares_within_0.3_eV_of_the_valence_band_top_percent": {"Am 5f": 63, "O 2p": 33, "the rest": 3}, "shares_within_0.3_eV_of_the_conduction_band_bottom_percent": {"Am 5f": 72, "O 2p": 21, "the rest": 6}, "shares_of_the_highest_filled_state_percent": {"Am 5f": 58, "O 2p": 39, "the rest": 3}, "shares_of_the_lowest_empty_state_percent": {"Am 5f": 73, "O 2p": 19, "Am 6d": 1, "the rest": 7}}, "ground_state": {"method": "r²SCAN", "program": "our DFT code", "energy_above_hull_meV_per_atom": 11, "magnetic_order": "antiferromagnetic"}, "notes_on_the_results": {"notes": ["The remaining notes are on the crystal's structure and ground state.", "The ground state's moments on americium are the spins alone, without the orbital moments that spin–orbit coupling brings. The real moments on americium, and their order, may be quite different, or they may vanish."]}, "run_times": {"this_property": ["Our DFT code, r²SCAN single point with density of states (22 atoms, 100 k-points, 770-point k-mesh for the density of states, spin-polarised): 3.2 min on 16 vCPUs (Intel Xeon)."]}}